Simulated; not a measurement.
{"formula": "C10H5BrO3", "space_group": "P-1", "property": "effective masses", "method": {"name": "r²SCAN+rVV10 without spin–orbit coupling or phonons, as the bare bands' conductivity masses, averaged over each edge's carriers at 300 K", "program": "The DFT code and BoltzTraP2 26.3.1"}, "notes": ["A carrier's mass is the harmonic mean over directions.", "The distance to the next band is the least at one k-point, among the states within 0.1 eV of the edge.", "A density-of-states mass gives the effective density of states at 300 K, and can lie under the conductivity mass where a band isn't parabolic.", "Coordinates of k are in the reciprocal axes of the conventional cell.", "The remaining notes are on the crystal's structure and ground state.", "In a crystal of molecules, the gap in r²SCAN+rVV10 was typically 35 to 45% narrower than by G₀W₀ in our tests."], "caution": "Some of these results are doubtful; see the notes after them.", "structure": {"cell": {"a": 6.511, "b": 6.762, "c": 10.261, "alpha": 71.81, "beta": 85.69, "gamma": 71.64}, "sites": [["C", "2i", 0.0297, 0.1875, 0.3378], ["C", "2i", 0.0412, 0.3054, 0.6866], ["C", "2i", 0.0651, 0.2691, 0.8342], ["C", "2i", 0.0747, 0.7416, 0.9358], ["C", "2i", 0.1234, 0.7118, 0.0796], ["C", "2i", 0.1395, 0.2013, 0.1088], ["C", "2i", 0.1857, 0.7534, 0.7059], ["C", "2i", 0.1936, 0.1625, 0.2448], ["C", "2i", 0.2393, 0.7191, 0.8405], ["C", "2i", 0.266, 0.2203, 0.8885], ["H", "2i", 0.0699, 0.1659, 0.4429], ["H", "2i", 0.1277, 0.6384, 0.3523], ["H", "2i", 0.3613, 0.1163, 0.277], ["H", "2i", 0.4056, 0.6707, 0.8759], ["H", "2i", 0.4107, 0.21, 0.8282], ["O", "2i", 0.1936, 0.2768, 0.6106], ["O", "2i", 0.3079, 0.6766, 0.1212], ["O", "2i", 0.3078, 0.1833, 0.0199], ["Br", "2i", 0.4062, 0.7187, 0.5767]], "relaxed_in": "r²SCAN+rVV10", "starting_structure": "a measured one from the Crystallography Open Database"}, "values": {"electron_mass_mₑ": 4.4, "electron_masses_by_direction_mₑ": {"at 14° from c": 2.7, "at 18° from the normal to the ac plane": 4.0, "at 15° from a": 17}, "electron_density_of_states_mass_mₑ": 5.9, "effective_density_of_conduction_states_at_300_K_per_cm3": 3.6e+20, "conduction_bottom_at": "near k = (0.24, 0.34, 0.03)", "distance_to_the_next_conduction_band_eV": 0.05, "hole_mass_mₑ": 7.9, "hole_masses_by_direction_mₑ": {"at 29° from b": 5.0, "at 23° from [11−1]": 7.0, "at 6° from [1−11]": 29}, "hole_density_of_states_mass_mₑ": 6.7, "effective_density_of_valence_states_at_300_K_per_cm3": 4.4e+20, "valence_top_at": "zone-boundary point k = (0.5, 0, 0)", "distance_to_the_next_valence_band_eV": 0.02}, "ground_state": {"method": "r²SCAN+rVV10", "program": "dft", "energy_above_hull_meV_per_atom": 308, "magnetic_order": "none"}, "notes_on_the_results": {"notes": ["HSE06 puts the valence top at Γ, so the holes' masses may differ from these."], "on_the_method": {"known_error": "We have no test on crystals of molecules or on bands as narrow as its electrons' and holes', whose masses depend strongly on the functional, and whose real carriers often hop as small polarons."}}, "run_times": {"this_property": ["r²SCAN+rVV10 single point with band energies, 6 runs (38 atoms, 24 k-points): from 4 s (bands at 1 k-point) to 42 s (bands at 320 k-points) on 16 vCPUs, summing to 2.6 min.", "BoltzTraP2, band interpolation and Boltzmann transport (38 atoms, 7 bands, 356 irreducible k-points): 5 s on 4 vCPUs (Intel Xeon).", "Together these used 42 vCPU-minutes."]}}